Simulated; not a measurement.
{"formula": "BaSrNbWO6", "space_group": "F-43m", "property": "relaxed structure and formation energy", "method": {"name": "r²SCAN+U (U = 3 eV on W)", "program": "dft", "known_error": "On oxides and halides with a U in our tests, it missed measured formation enthalpies by 0.03 eV per atom and volumes by 1% on average. Its competing phases and elements may have used one too. Put on one zero, their energies agreed within 0.13 meV per atom in nine of ten, but about one magnetic run in fifty ended in another state."}, "notes": ["A learned potential took the relaxation's first steps, and DFT finished it. No distortion of lower symmetry was looked for, except any that an order of spins or orbitals brings, so the crystal may be unstable against one.", "The values with spin–orbit coupling rest on a further run, with no atom moved and the spins started along c. All the others leave it out.", "The hull is built from a list of measured and predicted phases of these elements, in the same method. Most of those were relaxed by a learned potential and then loosely by DFT, which in a few left the potential's cell as it was.", "The energies of the metals with a U, and of O₂, F₂ and Cl₂, each have a shift that is fitted to measured formation enthalpies.", "Our list of phases has no other structure of this formula, so none was compared.", "The relaxed crystal is itself among the listed phases, one from the Materials Project.", "Its gap is called direct or indirect in the zone of the magnetic cell, which is twice as large as the crystal's primitive cell and folds its bands.", "The formation energy isn't corrected for spin–orbit coupling.", "The gap in r²SCAN+U may be too narrow, but a U on Mo or W can also open a gap in a crystal that is really a metal.", "The magnetic orders were compared without spin–orbit coupling, which is strong on W, and can change which is lowest.", "r²SCAN+U can choose the wrong magnetic order, or give one to a crystal that really has none."], "caution": "Some of these results are doubtful; see the notes after them.", "values": {"formation_energy_eV_per_atom": -2.939, "energy_above_hull_meV_per_atom": 55, "band_gap_eV": 0.67, "gap_is_direct": false, "least_direct_gap_eV": 1.32, "density_g_per_cm3": 7.32, "volume_Å3_per_atom": 13.57, "magnetic_order": "antiferromagnetic", "kind_of_order_is_decided_in_this_method": true, "net_moment_μB_per_formula_unit": 0.0, "band_gap_with_spin_orbit_eV": 0.68, "dimensions_of_bonding": 3, "is_polar": false, "nearest_neighbours_Å": {"Nb–O": 1.99, "W–O": 2.09, "Ba–O": 2.88, "Sr–O": 2.88}, "neighbours": {"Ba": "12 O at 2.88 Å [BaO₁₂ cuboctahedron]", "Sr": "12 O at 2.88 Å [SrO₁₂ cuboctahedron]", "Nb": "6 O at 1.99 Å [NbO₆ octahedron]", "W": "6 O at 2.09 Å [WO₆ octahedron]", "O": "1 Nb at 1.99 Å, 1 W at 2.09 Å (Nb–O–W 180°), 2 Ba at 2.88 Å and 2 Sr at 2.88 Å"}, "shortest_distances_of_other_pairs_Å": {"Ba–Nb": 3.53, "Ba–W": 3.53, "Sr–Nb": 3.53, "Sr–W": 3.53}, "lowest_mixture_of_other_formulas": [{"formula": "Ba5Nb4O15", "space_group": "P-3m1", "share_of_atoms": 0.48, "formation_energy_eV_per_atom": -3.303, "structure_is_from": "the Materials Project"}, {"formula": "Sr7W4O19", "space_group": "C2/m", "share_of_atoms": 0.25, "formation_energy_eV_per_atom": -2.918, "structure_is_from": "the Materials Project"}, {"formula": "Sr5Nb4O15", "space_group": "P-3c1", "share_of_atoms": 0.12, "formation_energy_eV_per_atom": -3.308, "structure_is_from": "the Materials Project"}, {"formula": "SrWO4", "space_group": "I4_1/a", "share_of_atoms": 0.1, "formation_energy_eV_per_atom": -2.828, "structure_is_from": "the Materials Project"}, {"formula": "W", "share_of_atoms": 0.05}], "energy_above_that_mixture_meV_per_atom": 55}, "structure": {"cell": {"a": 8.157}, "sites": [["Ba", "4a", 0, 0, 0], ["Sr", "4b", 0.5, 0.5, 0.5], ["Nb", "4c", 0.25, 0.25, 0.25], ["W", "4d", 0.75, 0.75, 0.75], ["O", "24g", 0.0058, 0.25, 0.25]], "relaxed_in": "r²SCAN+U (U = 3 eV on W)", "before_relaxation": {"source": "a calculated one from the Materials Project", "space_group": "F-43m", "cell": {"a": 8.312}, "sites": [["Ba", "4a", 0, 0, 0], ["Sr", "4b", 0.5, 0.5, 0.5], ["Nb", "4c", 0.25, 0.25, 0.25], ["W", "4d", 0.75, 0.75, 0.75], ["O", "24g", 0.0074, 0.25, 0.25]]}}, "notes_on_the_results": {"notes": ["Through its 12 O, Ba shares faces with 6 Sr, 4 Nb and 4 W, and corners with 12 Ba. Through its 12 O, Sr shares faces with 6 Ba, 4 Nb and 4 W, and corners with 12 Sr. Through its 6 O, Nb shares faces with 4 Ba and 4 Sr, and corners with 6 W. Through its 6 O, W shares faces with 4 Ba and 4 Sr, and corners with 6 Nb.", "The formation energy is relative to bcc Ba, fcc Sr (ferromagnetic in r²SCAN, unlike the real metal; the moments lower that metal by about 8 meV per Sr atom), bcc Nb, W's fitted energy and O₂'s fitted energy.", "The lowest calculated mixture of competing phases rests on the fitted energy of W, with which that metal's compounds are usually off by 0.1 eV for each of its atoms, and seldom by over 0.3. Alloys and other metal-rich compounds of W are left out in r²SCAN+U, and one of them might lower the mixture.", "Occupations of the d shells' natural orbitals, out of 1 for each spin, with U = 3 eV on W: W, majority 0.94, 0.91 × 2, 0.29 × 2 and minority 0.26 × 2, 0.15 × 2, 0.13."]}, "run_times": {"relaxation_and_ground_state": ["The learned potential PET-MAD, first guess at the structure, which DFT may not use (10 atoms): 11 s on 4 vCPUs (Intel Xeon).", "r²SCAN+U single point, 13 runs (spin-polarised): from 9 s (10 atoms, 4×4×4 k-mesh) to 60 s (20 atoms, 64 k-points, light settings) on 4 vCPUs (AMD EPYC), summing to 5.0 min.", "r²SCAN+U single point, 3 runs (spin-polarised): from 14 s (20 atoms, 150 k-points) to 54 s (40 atoms, 64 k-points, light settings) on 16 vCPUs (AMD EPYC), summing to 89 s.", "r²SCAN+U search for the lowest filling of the orbitals (10 atoms, 3×3×3 k-mesh, spin-polarised, light settings): 96 s on 4 vCPUs (AMD EPYC).", "r²SCAN+U relaxation, 3 runs (spin-polarised): from 21 s (10 atoms, 7×7×7 k-mesh, 6 steps) to 32 s (20 atoms, 64 k-points, 5 steps) on 16 vCPUs (AMD EPYC), summing to 77 s.", "r²SCAN+U relaxation, 3 runs (10 atoms): from 13 s (5×5×5 k-mesh, 6 steps) to 38 s (5×5×5 k-mesh, spin-polarised, 4 steps) on 4 vCPUs (AMD EPYC), summing to 67 s.", "r²SCAN+U single point (10 atoms, 5×5×5 k-mesh, light settings): 4 s on 4 vCPUs (AMD EPYC).", "r²SCAN+U single point with band energies, 3 runs (20 atoms, spin-polarised): from 16 s (75 k-points, bands at 10 k-points) to 40 s (150 k-points, bands at 65 k-points) on 16 vCPUs, summing to 76 s.", "r²SCAN+U+SOC single point with band energies (20 atoms, 75 k-points, bands at 10 k-points): 79 s on 16 vCPUs (AMD EPYC).", "Together these used 2.0 vCPU-hours."]}}